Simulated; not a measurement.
{"formula": "V5Rh6Ge", "space_group": "Immm", "property": "magnetic moments under pressure", "method": {"name": "r²SCAN, from cells of slightly less and more volume with the shape and atoms relaxed, at 0 K", "program": "dft", "known_error": "In our tests of r²SCAN on three strongly magnetic metals, the net moment's fall with pressure was within 12% of the measured one in two of them, but three times too small in YFe₂, and in 29 crystals whose d ln m/d ln V was 1 or more, another meta-GGA found no magnetic order in half, and typically differed by a factor of two in the rest."}, "notes": ["The remaining notes are on the crystal's structure and ground state.", "r²SCAN can give a metal moments that are too large, or that the real one lacks, and can choose the wrong order."], "structure": {"cell": {"a": 3.998, "b": 6.982, "c": 11.694}, "sites": [["V", "2a", 0, 0, 0], ["V", "4i", 0, 0, 0.308], ["V", "4j", 0.5, 0, 0.1449], ["Rh", "4h", 0, 0.2184, 0.5], ["Rh", "8l", 0, 0.2708, 0.1693], ["Ge", "2d", 0.5, 0, 0.5]], "relaxed_in": "r²SCAN", "starting_structure": "a calculated one from the Alexandria database"}, "values": {"log_moment_slope_with_log_volume": 3.17, "hydrostatic_bulk_modulus_GPa": 224}, "ground_state": {"method": "r²SCAN", "program": "dft", "energy_above_hull_meV_per_atom": 0, "magnetic_order": "antiferromagnetic"}, "notes_on_the_results": {"notes": ["With 2% less and more volume (steps of 0.02 in ln V), and the shape and atoms relaxed, in the same magnetic order, the pressure changes by +4.71 and −4.27 GPa, which is a bulk modulus of 224 GPa. Each 1% of volume changes a by 0.40%, b by 0.26% and c by 0.34%.", "The integral of the spin density's size, which is 0.46 μB per atom, changes by −6.38% when squeezed and by +6.31% when stretched, so d ln m/d ln V is 3.17."]}, "run_times": {"this_property": ["r²SCAN relaxation in a fixed cell, 8 runs (24 atoms, 270 k-points, spin-polarised): from 50 s (1 step) to 4.0 min (4 steps) on 16 vCPUs, summing to 15 min."]}}